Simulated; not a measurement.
{"formula": "Zr3NiIr2Zn3", "space_group": "P-62m", "property": "Mössbauer parameters", "of": {"nucleus": "193Ir"}, "method": {"name": "r²SCAN", "program": "dft", "known_error": "These runs use's own PAW data, which differ from the ground state's."}, "notes": ["Spin–orbit coupling is left out, which can move the gradients at and beside Ir. In our tests it moved some heavy elements' by next to nothing, and Bi's in Bi₂Se₃ by over half."], "structure": {"cell": {"a": 7.059, "c": 3.442}, "sites": [["Zr", "3f", 0.4027, 0, 0], ["Ni", "1a", 0, 0, 0], ["Ir", "2d", "1/3", "2/3", 0.5], ["Zn", "3g", 0.7522, 0, 0.5]], "relaxed_in": "r²SCAN", "starting_structure": "a calculated one from the Open Quantum Materials Database"}, "values": {"sites": {"Ir": {"isomer_shift_mm_per_s": 2.15, "quadrupole_splitting_mm_per_s": 4.48, "Vzz_1e21_V_per_m2": 29.1, "asymmetry": 0, "Vzz_axis": "along c"}}}, "ground_state": {"method": "r²SCAN", "program": "dft", "energy_above_hull_meV_per_atom": 39, "magnetic_order": "none"}, "notes_on_the_results": {"notes": ["The parameters are for atoms at rest. Velocities are for the γ ray of 73 keV. The splitting has the sign of eQVzz, for the ground level's tabulated quadrupole moment Q of +751 mb (Stone, IAEA, INDC(NDS)-0833, 2021).", "By Löwdin's projections in the DFT code, Ir's d orbitals hold 8.15 electrons, and dxy + dx²−y² − (dxz + dyz)/2 − dz² is +0.05, with z along the axis of Vzz. These counts move charge from anions to cations, so they compare only between sites with like neighbours, and to about 0.03 electron. A positive imbalance makes Vzz more positive, but uneven p orbitals, which aren't counted, often outweigh it.", "The isomer shift is against Ir metal, from the density at the nucleus by a straight line that is fitted to the measured shifts of 7 sites. So few sites make the known error itself unsure, and five of them are complex ions, which we calculated in salts of our own choice."]}, "run_times": {"this_property": ["r²SCAN single point with electric field gradients (9 atoms, 3,456 k-points): 2.5 min on 4 vCPUs (Intel Xeon).", "r²SCAN single point with electric field gradients on a coarser k-mesh as a check (9 atoms, 1,539 k-points): 28 s on 4 vCPUs (Intel Xeon).", "r²SCAN single point (9 atoms, 735 k-points): 34 s on 4 vCPUs (AMD EPYC).", "Together these used 14 vCPU-minutes."]}}